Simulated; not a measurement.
{"formula": "BaMgAl2Si", "space_group": "Imm2", "property": "Bader charges", "method": {"name": "r²SCAN, with Bader's analysis of the density", "program": "our DFT code", "known_error": "In our tests on over 100 crystals, our DFT code's and VASP's mean charges of an element differed by 0.01 e in the median, and by about 0.3 e at most, in perchlorates, where our DFT code's match a calculation with all the electrons."}, "notes": ["Sites are numbered by element in the order of the structure's list, and are given only where an element's atoms differ by 0.05 e or more.", "A Bader charge is not an oxidation state: in a salt it's usually smaller, and in an alloy it also counts how the atoms share the space.", "Our own script averages the atoms' charges, and gives any maximum of the density on a bond between two like atoms of a non-metal or metalloid to those atoms.", "Electrons between the atoms, as in an electride, count as an atom's unless the density has a maximum there."], "values": {"mean_charges_e": {"Ba": 1.15, "Mg": 1.45, "Al": -0.17, "Si": -2.27}, "charges_of_unlike_sites_e": {"Al1": -0.6, "Al2": 0.27}, "mean_basin_volumes_Å3": {"Ba": 27.0, "Mg": 7.6, "Al": 23.6, "Si": 36.7}}, "structure": {"cell": {"a": 4.601, "b": 4.628, "c": 11.124}, "sites": [["Ba", "2a", 0, 0, 0], ["Mg", "2b", 0, 0.5, 0.2574], ["Al", "2a", 0, 0, 0.6178], ["Al", "2b", 0, 0.5, 0.753], ["Si", "2a", 0, 0, 0.388]], "relaxed_in": "r²SCAN", "starting_structure": "a calculated one from the Alexandria database"}, "ground_state": {"method": "r²SCAN", "program": "our DFT code", "energy_above_hull_meV_per_atom": 48, "magnetic_order": "none"}, "run_times": {"this_property": ["Our DFT code, r²SCAN single point with Bader charges (5 atoms, 864 k-points): 18 s on 4 vCPUs (AMD EPYC)."]}}